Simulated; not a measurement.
{"formula": "SrAuGa", "space_group": "P6_3/mmc", "property": "optical response and colour of a metal", "method": {"name": "r²SCAN", "program": "dft", "known_error": "In our tests on 21 metals, its reflectance near 633 nm missed the measured one by 4 percentage points in the median, but by 19 to 28 in copper, TiN and AuAl₂, and in an earlier test by 38 in VN."}, "notes": ["The spectrum is that of independent particles, without local fields or spin–orbit coupling. The free electrons' damping isn't calculated, but taken as 0.1 eV. The transitions between bands are smeared by 0.1 eV, and their lifetimes, which would smooth peaks and dips, are left out.", "A reflectance is a flat surface's at normal incidence, and the colour is that of its mirror reflection in daylight. They and ε are means over polarisations. The film is free-standing and has that mean ε, and the sunlight is AM1.5G. The sphere is far smaller than the wavelength, and a value for a range is a mean over photon energy.", "r²SCAN puts the filled d bands of Au too high, so any transitions from them begin too low, in a true metal by some tenths of an eV.", "The lowest plasmon is taken as the first energy at which ε₁ rises through zero with an ε₂ under 2, or under 5 if that zero is sharp. The strongest peak of energy loss can lie far higher."], "values": {"unscreened_plasma_energy_of_free_electrons_eV": 5.54, "least_unscreened_plasma_energy_over_polarisations_eV": 5.02, "polarisation_of_plasmon_and_onset": "across c", "lowest_plasmon_eV": 3.42, "interband_onset_eV": null, "width_of_clear_window_above_plasmon_eV": 0.06, "reflectance_percent": {"450 nm": 56, "550 nm": 61, "633 nm": 64, "650 nm": 65}, "permittivity_at_633_nm": {"ε1": -9.9, "ε2": 12}, "interband_ε2": {"0.5 eV": 47, "0.75 eV": 17, "1 eV": 8.5, "1.25 eV": 11, "1.5 eV": 15, "2 eV": 11, "3 eV": 2.3, "5 eV": 5.6}, "plasmonic_quality_−ε1/ε2_at_633_nm": 0.83, "colour_CIELAB": {"L*": 82, "a*": 1, "b*": 4, "C*": 4}, "sunlight_absorbed_by_an_opaque_piece_percent": 32, "daylight_through_a_10_nm_film_percent": 42, "width_of_hyperbolic_range_eV": 0.0, "absorption_of_a_small_sphere_in_water_um2_per_um3": {"400 to 700 nm": 39, "700 to 1350 nm": 8.6}, "mean_interband_ε2_from_800_to_2500_nm": 16}, "structure": {"cell": {"a": 4.523, "c": 8.554}, "sites": [["Sr", "2a", 0, 0, 0], ["Au", "2c", "1/3", "2/3", 0.25], ["Ga", "2d", "1/3", "2/3", 0.75]], "relaxed_in": "r²SCAN", "starting_structure": "a calculated one from the Alexandria database"}, "ground_state": {"method": "r²SCAN", "program": "dft", "energy_above_hull_meV_per_atom": 27, "magnetic_order": "none"}, "notes_on_the_results": {"notes": ["The free electrons' plasma energy is 5.54 eV (5.8 across c and 5.0 along c). The plasmon is given for light polarised across c, where the crystal conducts best. With the transitions between bands, the lowest plasmon lies at 3.42 eV, where that polarisation's ε₁ rises through zero and ε₂, with the free electrons' part, is 1.0. By axis, the lowest plasmons are: 3.42 eV across c and none under 8 eV (a zero at 2.36 eV is too damped) along c.", "Up to 8 eV, the mean ε₂ of the transitions between bands has local peaks of 16 at 1.6 eV and 5.9 at 4.8 eV. For light polarised across c, the ε₂ of the transitions between bands is already over 1 at 0.3 eV, the lowest energy that is looked at, so no onset is given. It stays under 1 from the plasmon up to 3.48 eV, which is a clear window of 0.06 eV, less than the transitions are smeared by.", "At 633 nm, by axis, ε is −14 + 17i across c and −2.6 + 2.8i along c. Depending on the polarisation, it reflects 70% across c and 51% along c, a contrast of 19 points.", "Between 0.5 and 5 eV, a small sphere of it in water absorbs with its most prominent peak at 3.11 eV, where its cross-section for each volume is 141 μm² per μm³ and ε is −3.3 + 1.6i for the polarisation that absorbs most. The sphere's plasmon needs ε₁ near −3.5 and a small ε₂.", "From 4.96 eV to 7.78 eV, ε₁ is negative for one polarisation and positive for another, and that is the widest of several such stretches. But to count as hyperbolic it has to be larger in size than ε₂ in both, and no such range is 0.05 eV wide. Within that stretch it comes nearest at 7.20 eV, where ε is −1.2 + 2.1i across c and 1.4 + 3.6i along c.", "The remaining notes are on the crystal's structure and ground state.", "The crystal lies 27 meV per atom above another structure of this formula, one from OQMD in space group Imm2."]}, "run_times": {"this_property": ["r²SCAN single point with independent-particle optics (6 atoms, 500 k-points, 96 bands, k·p interpolation between the k-points): 36 s on 4 vCPUs (Intel Xeon)."]}}